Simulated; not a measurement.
{"step": "Si–F → bare Si + F in a nearby bond", "site": "a dangling bond on Si, backed by two Ge and one O", "place": "0.4 Å into the Si₀.₇₅Ge₀.₂₅ from interface 4, the lower (001) face of Si₀.₇₅Ge₀.₂₅ under SiO₂", "stack": "HfO₂/SiO₂ on Si₀.₇₅Ge₀.₂₅(001)", "series": ["the step X–F → bare X + F in a nearby bond (X is the site's own atom), at the dangling bonds in a stack of HfO₂/SiO₂ on Si₀.₇₅Ge₀.₂₅(001)", "X–F → bare X + F in a nearby bond (X is the site's own atom), at the dangling bond that H114 leaves in a stack of HfO₂/SiO₂ on Si(001), and in stacks of the same bonding, by the channel's share of Ge"], "model": "The clean cell has 289 atoms and is 10.9 × 10.9 Å in the plane. It repeats 16 Å of Si₀.₇₅Ge₀.₂₅, 6 Å of amorphous SiO₂, 10 Å of amorphous HfO₂ and 6 Å of amorphous SiO₂, with no vacuum. The cell is a periodic stack of 16 Å of Si₀.₇₅Ge₀.₂₅(001), at Si's r²SCAN lattice in the plane, and 10 Å of amorphous HfO₂, of about 9.5 g/cm³, with 6 Å of amorphous SiO₂ between them on each side. The alloy is ordered, and its outermost plane on each face is all Si. The channel's two faces have 24 Si–O and 4 Si–H bonds, and 2 Si–Si between their own atoms. The film has just enough oxygen to close every shell. The learned potentials NEP89 and PET-MAD melted the film and cooled it over about 160 ps, with restraints that kept the faces' chosen bonds, the layers and a small dipole, and kept it from crystallising. It was chosen from several such quenches for a clean gap and a weak field in the channel, in r²SCAN, as HfO₂/SiO₂ on Si(001), whose elements were then changed. r²SCAN made and undid 12 defects in it, to let it settle, and relaxed its atoms and its period. A real interface has many local structures, and this is only one model.", "method": "Plane-wave PAW DFT in our DFT code, with waves that fade out about a cutoff of 510 eV and end at 561, the one k-point (¼, ¼, ¼) and 0.01 eV of Gaussian smearing. A model of springs sketched routes for this step, with its possible partners and the sides from which they meet. A learned potential followed those, and proposed 4 routes. The meta-GGA r²SCAN took a single point at each one's top, and relaxed the ends of the lowest 2, with all atoms free in a fixed lattice. It ran a climbing-image nudged elastic band of five inner images on 1 of them. The screened hybrid HSE06 then relaxed that route's ends and band again. The values in the double range-separated hybrid HISS are single points on HSE06's structures. The values in the GGA RPBE are single points on r²SCAN's structures. The periodic images of each stage's fitted dipole are removed by this study's own model of layered dielectrics. Every functional's start, top and end were solved with a search for lower electronic states. This is one step at one site of one model, and another mechanism can be lower. The energies have no vibrations, tunnelling or temperature.", "known_errors": "Against 10 measured activation energies of H₂'s reaction with dangling bonds and of the H's loss, with zero-point terms, HSE06 was 0.35 eV off on average (16% of their size). That missed our marks, but beat predicting no change between like cases. The others' mean misses were: HISS 0.36 eV (17%), r²SCAN 0.39 eV (18%). At the Si and Ge of a channel, its barriers counted from H₂ in the gas were on average 0.33 eV too low (21%), and its energies to free an H atom 0.48 eV too high (18%). Some of the measured barriers count from H₂ dissolved in the oxide, which could move that first error by 0.1 eV (6%) either way. Those are all in Si, SiGe, SiC or SiO₂, and no other material's, passivant's or step's energy was checked. In 162 cases drawn at random, a wider search from another seed found a top over 0.1 eV lower in r²SCAN for 11, by up to 1.05 eV (65% of its barrier). In 124 cases, VASP's r²SCAN barrier on the same structures differed by 0.01 eV on average (0.9%). A site alone was relaxed once from the clean stack's structure, with no search for lower forms. ", "notes": ["In HSE06 and r²SCAN F290 ends on Si1 alone, and not midway in a bond."], "conventions": "The reaction energy is the end's less the start's. Each is this route's own local minimum, with the reactants or the products side by side, and their lowest form can lie well under it. Atoms keep their numbers in the clean stack, but for added ones and the site's own H, which follow those, and z runs across the layers. Each near atom is given in one periodic image, so a bond may cross the cell's edge. An IAO charge is an atom's charge in our DFT code's intrinsic atomic orbitals.", "bonds_in_HSE06": {"broken": ["Si4–F290"], "formed": ["Si1–F290"]}, "barrier_eV": {"HSE06": 2.58, "HISS": 2.79, "r²SCAN": 2.49, "RPBE": 2.35}, "reverse_barrier_eV": {"HSE06": 0.67, "HISS": 0.74, "r²SCAN": 0.68, "RPBE": 0.39}, "reaction_energy_eV": {"HSE06": 1.9, "HISS": 2.04, "r²SCAN": 1.82, "RPBE": 1.96}, "agreement_of_the_functionals": {"spread_of_the_barrier": "0.44 eV, or 17% of HSE06's barrier", "all_give_the_reaction_energy_one_sign": true}, "paths": {"HSE06": {"distance_along_it_angstrom": [0.0, 0.78, 1.7, 2.59, 3.39, 4.35, 5.25], "uncorrected_energy_eV": [0.0, 0.17, 0.99, 2.58, 2.14, 1.95, 1.91], "lengths_angstrom": {"Si1–Ge10": [2.41, 2.42, 2.44, 2.43, 2.48, 2.58, 2.64], "Si1–F290": [4.32, 3.79, 2.92, 1.89, 1.66, 1.63, 1.62], "Si4–F290": [1.6, 1.6, 1.62, 2.19, 2.98, 3.23, 3.33], "Ge10–F290": [3.33, 3.17, 2.91, 2.74, 2.82, 2.81, 2.81]}}, "r²SCAN": {"distance_along_it_angstrom": [0.0, 0.9, 1.75, 2.61, 3.52, 4.31, 5.21], "uncorrected_energy_eV": [0.0, 0.22, 1.0, 2.49, 2.0, 1.86, 1.82], "lengths_angstrom": {"Si1–Ge10": [2.42, 2.42, 2.45, 2.43, 2.5, 2.58, 2.64], "Si1–F290": [4.33, 3.7, 2.91, 1.91, 1.66, 1.63, 1.62], "Si4–F290": [1.6, 1.6, 1.63, 2.19, 3.04, 3.24, 3.32], "Ge10–F290": [3.33, 3.14, 2.91, 2.75, 2.82, 2.82, 2.81]}}}, "rates": {"about": "Estimates as (kT/h) exp(−barrier/kT), with any zero-point term above, and with no entropy or tunnelling. They are for atoms that already lie as at that end, so the supply of a reactant isn't in them. A barrier under 0.15 eV has none, nor has a path with no top between its ends, or an end that is held or that lies over a dip. The isotope ratio is from the harmonic partition functions of the modes above. An error of 0.1 eV is a factor of 18 at 125 °C, and of 6 at 400 °C.", "forward at 125 °C": {"log10_per_second": {"HSE06": -19.7, "HISS": -22.4, "r²SCAN": -18.6, "RPBE": -16.8}, "spread_in_decades": 5.6}, "forward at 400 °C": {"log10_per_second": {"HSE06": -6.2, "HISS": -7.7, "r²SCAN": -5.5, "RPBE": -4.4}, "spread_in_decades": 3.3}, "reverse at 125 °C": {"log10_per_second": {"HSE06": 4.4, "HISS": 3.6, "r²SCAN": 4.3, "RPBE": 8.0}, "spread_in_decades": 4.4}, "reverse at 400 °C": {"log10_per_second": {"HSE06": 8.1, "HISS": 7.6, "r²SCAN": 8.1, "RPBE": 10.2}, "spread_in_decades": 2.6}}, "electrons_in_HSE06": {"gap of Si₀.₇₅Ge₀.₂₅, eV": 0.91, "start": {"iao_charges": {"F290": -0.54, "Si4": 1.19, "Si1": 1.1, "Ge10": -0.25}}, "top": {"iao_charges": {"F290": -0.55, "Si4": 0.96, "Si1": 1.27, "Ge10": -0.23}, "localised orbitals over the valence edge of Si₀.₇₅Ge₀.₂₅": [{"eV": 1.15, "spin": "both", "filling": 0.0, "largest_shares": {"Si4": 0.35, "Ge15": 0.09, "Si20": 0.07, "F290": 0.06}}]}, "end": {"iao_charges": {"F290": -0.55, "Si4": 0.82, "Si1": 1.4, "Ge10": -0.26}, "localised orbitals over the valence edge of Si₀.₇₅Ge₀.₂₅": [{"eV": 1.18, "spin": "both", "filling": 0.0, "largest_shares": {"Si4": 0.3, "Si19": 0.06}}]}}, "ends_in_HSE06": {"start": [{"atom": "F290", "bonds_angstrom": {"Si4": 1.595}}, {"atom": "Si4", "bonds_angstrom": {"F290": 1.595, "O110": 1.615, "Ge10": 2.35, "Ge15": 2.36}, "bond_angles_degrees": [104.1, 105.8, 107.0, 111.9, 113.4, 113.8]}, {"atom": "Si1", "bonds_angstrom": {"O109": 1.624, "O111": 1.655, "Ge9": 2.327, "Ge10": 2.415}, "bond_angles_degrees": [96.7, 104.9, 106.7, 108.6, 109.0, 129.6]}, {"atom": "Ge10", "bonds_angstrom": {"Si4": 2.35, "Si19": 2.405, "Si1": 2.415, "Si18": 2.415}, "bond_angles_degrees": [100.9, 103.0, 108.3, 110.2, 116.3, 118.1]}], "end": [{"atom": "F290", "bonds_angstrom": {"Si1": 1.617}}, {"atom": "Si4", "bonds_angstrom": {"O110": 1.607, "Ge10": 2.297, "Ge15": 2.327}, "bond_angles_degrees": [106.1, 115.8, 132.0]}, {"atom": "Si1", "bonds_angstrom": {"F290": 1.617, "O109": 1.643, "O111": 1.672, "Ge9": 2.369, "Ge10": 2.642}}, {"atom": "Ge10", "bonds_angstrom": {"Si4": 2.297, "Si18": 2.363, "Si19": 2.431, "Si1": 2.642}, "bond_angles_degrees": [82.4, 102.9, 113.1, 113.2, 117.4, 120.7]}]}, "near_atoms_in_HSE06_angstrom": {"start": {"F290": [1.82, -1.09, -0.26], "Si1": [-1.3, 1.59, 1.06], "Si4": [1.15, -1.68, 1.06], "O111": [-2.1, 1.47, -0.38], "O109": [-0.05, 2.6, 0.84], "O110": [0.04, -2.76, 0.58], "Ge10": [-0.08, -0.1, 2.29], "O152": [2.25, 1.79, -1.77], "O194": [-0.47, 2.74, -1.94], "Si243": [-2.0, 2.17, -1.84], "O232": [-2.04, 1.0, -2.97], "Si2": [1.15, 3.69, 0.97], "O155": [-0.54, -3.07, -2.45], "Si3": [-0.91, -4.0, 1.04], "O115": [4.18, 1.0, -0.21], "Si18": [1.4, 1.21, 3.68], "Ge9": [-2.83, 2.59, 2.51], "O118": [-4.03, -1.48, -0.65], "Si19": [-1.38, -1.54, 3.71], "Si185": [3.85, 1.45, -1.72], "Ge15": [2.7, -2.88, 2.37], "Si8": [-4.31, -1.78, 0.94], "O199": [4.31, 0.28, -2.73], "Ge17": [-1.34, 4.04, 3.73], "H116": [-4.16, 3.84, -0.08], "Ge26": [0.03, 2.57, 5.09], "Si20": [1.43, -4.25, 3.85], "Si6": [-4.65, 3.4, 1.24], "Si28": [0.02, -2.85, 5.1], "Si25": [-2.64, -0.21, 5.21]}, "top, those over 0.1 Å from the start": {"F290": [0.0, 0.0, 0.0], "Si1": [-1.07, 1.29, 0.88], "Si4": [0.84, -1.51, 1.34], "O109": [0.04, 2.47, 0.81], "O110": [-0.07, -2.65, 0.68], "Ge10": [-0.2, -0.01, 2.73], "Si18": [1.46, 1.27, 3.83], "Ge9": [-2.72, 2.44, 2.3], "Si19": [-1.48, -1.63, 3.88], "Ge15": [2.69, -2.81, 2.26], "Ge17": [-1.38, 3.97, 3.66], "H116": [-4.26, 3.86, -0.1]}, "end, those over 0.1 Å from the start": {"F290": [-1.18, 0.05, -0.04], "Si1": [-1.37, 1.47, 0.72], "Si4": [1.0, -1.77, 1.7], "O111": [-2.34, 2.12, -0.48], "O109": [0.02, 2.33, 0.69], "O110": [0.11, -2.78, 0.82], "Ge10": [-0.12, 0.04, 2.56], "O194": [-0.47, 2.88, -2.07], "Si243": [-2.06, 2.45, -2.0], "O232": [-2.07, 1.16, -3.01], "Si2": [1.12, 3.52, 0.94], "O155": [-0.56, -2.97, -2.46], "Si18": [1.54, 1.13, 3.84], "Ge9": [-2.77, 2.39, 2.39], "Si19": [-1.3, -1.69, 3.8], "Ge15": [2.8, -3.01, 2.49], "Ge17": [-1.32, 3.84, 3.71], "H116": [-4.26, 3.81, -0.12], "Ge26": [0.1, 2.49, 5.16], "Si20": [1.45, -4.44, 3.87], "Si28": [0.07, -3.03, 5.16], "Si25": [-2.59, -0.32, 5.23]}}, "run_times": ["r²SCAN relaxation in our DFT code (289 atoms): 197 s on 16 vCPUs (AMD EPYC).", "r²SCAN single point with a search for lower states in our DFT code, 5 runs (289 atoms): 242 to 480 s each on 32 vCPUs (AMD EPYC, Intel Xeon).", "sketches of the reaction's routes from a model of springs: 4 s on 2 vCPUs (AMD EPYC).", "searches for saddles and their ends with a learned potential, and not DFT (289 atoms): 53 s on one shared H100.", "r²SCAN single point in our DFT code, 4 runs (289 atoms): 116 to 325 s each on 16 vCPUs (AMD EPYC, Intel Xeon).", "r²SCAN relaxation of a reaction's end in our DFT code, 4 runs (289 atoms): 166 to 339 s each on 16 vCPUs (AMD EPYC, Intel Xeon).", "r²SCAN relaxation of a reaction's end in our DFT code (289 atoms): 15 s on one H100.", "r²SCAN elastic band in our DFT code (289 atoms): 658 s on 32 vCPUs (AMD EPYC).", "HSE06 relaxation in our DFT code (289 atoms): 642 s on 32 vCPUs (AMD EPYC).", "HSE06 single point with a search for lower states in our DFT code (289 atoms): 87 s on one H200.", "HSE06 relaxation of a reaction's end in our DFT code, 2 runs (289 atoms): 422 to 456 s each on 32 vCPUs (AMD EPYC).", "HSE06 elastic band in our DFT code (289 atoms): 148 s on one H100.", "HSE06 single point with a search for lower states in our DFT code, 4 runs (289 atoms): 80 to 82 s each on one H100.", "HSE06 relaxation of a reaction's end in our DFT code (289 atoms): 23 s on one H100.", "HISS single point with a search for lower states in our DFT code, 5 runs (289 atoms): 102 to 107 s each on one H100.", "RPBE single point with a search for lower states in our DFT code, 5 runs (289 atoms): 91 to 261 s each on 32 vCPUs (AMD EPYC, AMD EPYC 9755, Intel Xeon)."]}